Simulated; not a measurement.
{"formula": "Ni6ZnAl3", "space_group": "P2_1/m", "property": "orbital make-up of the electronic states", "method": {"name": "r²SCAN, with Löwdin's projections of the states", "program": "our DFT code", "known_error": "In our tests on 61 crystals, our DFT code and VASP agreed within 0.05 eV on a centre and 1 point on a share nine times in ten, but another choice of orbitals often changes a share by 10 to 60% of itself, and typically moves a centre by 0.1 eV, or by 0.3 for an early metal's d and 0.7 for a metal's p."}, "notes": ["Our DFT code projects the states on free atoms' orbitals, made orthogonal by Löwdin's method, and our own script averages over energy, so counts and shares are approximate.", "A shell's centre is the mean energy of the middle 80% of its filled states, over all its element's atoms, and its marks are the means around their 10% and 90% points. Its count includes its share of the bonds, so a formally empty shell has one too.", "In our tests against measurement (in arXiv:1505.05245 and arXiv:2007.11150), r²SCAN put the d states of Zn and Cd 1.6 to 3.2 eV too high.", "Energies are from the Fermi level, and states are counted down to −12 eV, or −17 for Zn 3d and Al 3p. A shell may have gaps between its marks, so its centre is a mean and needn't be a level. Weight in a distant band can pull a mark far out, and the centre too.", "Densities of states are of both spins, and are converged to about 5%, except beside narrow peaks and in dips. Those at the Fermi level are averaged over about 0.1 eV, so beside a steep edge they take in its tail.", "The rest of the states lies in shells that aren't named, such as most elements' outer s, or in no orbital, as between the atoms. Most metals' empty p shells aren't projected on, so their neighbours' counts and shares take in part of that weight."], "values": {"filled_shells": {"Ni 3d": {"electrons_per_atom": 8.9, "centre_eV": -2.06, "lower_mark_eV": -3.8, "upper_mark_eV": -0.7}, "Zn 3d": {"electrons_per_atom": 9.9, "centre_eV": -7.57, "lower_mark_eV": -7.9, "upper_mark_eV": -6.8}, "Al 3p": {"electrons_per_atom": 2.5, "centre_eV": -4.42, "lower_mark_eV": -8.1, "upper_mark_eV": -1.4}}, "states_at_the_fermi_level_per_eV_per_atom": 0.45, "mean_states_per_eV_per_atom_in_ranges_from_the_fermi_level": {"−1.5 to 0 eV": 1.22, "−0.3 to 0 eV": 0.56, "0 to 0.3 eV": 0.48, "0 to 1.5 eV": 0.37}, "shares_at_the_fermi_level_percent": {"Ni 3d": 70, "Al 3p": 15, "the rest": 15}, "states_at_the_fermi_level_per_eV_per_atom_of_its_element": {"Ni 3d": 0.53, "Zn 3d": 0.01, "Al 3p": 0.23}}, "structure": {"cell": {"a": 6.77, "b": 4.107, "c": 8.774, "beta": 110.69}, "sites": [["Ni", "2e", 0.0441, 0.25, 0.4187], ["Ni", "2e", 0.2418, 0.25, 0.0126], ["Ni", "2e", 0.3459, 0.25, 0.3176], ["Ni", "2e", 0.4397, 0.25, 0.6223], ["Ni", "2e", 0.6484, 0.25, 0.2136], ["Ni", "2e", 0.8382, 0.25, 0.812], ["Zn", "2e", 0.5454, 0.25, 0.9139], ["Al", "2e", 0.1413, 0.25, 0.713], ["Al", "2e", 0.7249, 0.25, 0.511], ["Al", "2e", 0.9571, 0.25, 0.1159]], "relaxed_in": "r²SCAN", "starting_structure": "a calculated one from the Alexandria database"}, "ground_state": {"method": "r²SCAN", "program": "our DFT code", "energy_above_hull_meV_per_atom": 36, "magnetic_order": "none"}, "notes_on_the_results": {"notes": ["Within 1.5 eV of the Fermi level the density of states, per eV and atom and averaged over about 0.1 eV, is highest (2.04) at the lower end of that range. Within 1.5 eV of the Fermi level it is lowest (0.26) at the upper end of that range."]}, "run_times": {"this_property": ["Our DFT code, r²SCAN single point with density of states (20 atoms, 270 k-points, 1,408-point k-mesh for the density of states): 96 s on 16 vCPUs (AMD EPYC)."]}}